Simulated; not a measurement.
{"formula": "MgIn2S4", "space_group": "Imma", "property": "the elastic constants, and the bulk, shear and Young's moduli", "method": {"name": "small strains, starting from the crystal as relaxed in PBE+D3", "program": "our DFT code", "run_in": "PBE+D3", "as_run": ["Our DFT code strained the relaxed crystal, in PBE+D3."], "by_quantity": ["elastic constant C₁₁, elastic constant C₁₂, elastic constant C₁₃, elastic constant C₃₃, elastic constant C₄₄, elastic constant C₆₆: PBE+D3; in the model cell's axes, which needn't be the real crystal's"], "in_general": "The cell is strained slightly along each independent direction, its atoms are relaxed, and the elastic constants are read from the stresses, in the ground state's own method and magnetic order. The moduli are Hill's means for a dense polycrystal at 0 K. They say how a perfect crystal gives at first, and nothing of when it yields or breaks. Our DFT code, VASP or ABINIT gives the forces and stresses, and our own scripts fit the constants to them. Outside our DFT code they also relax the atoms, and they correct VASP's stress for its cutoff.", "caveats": ["The real crystal is a cubic spinel that is mostly inverse, with Mg and In mixed on the octahedral sites. This is an ordered model of the wholly inverse one, in Imma, whose a and b axes lie at 45° to the cube's."]}, "notes": ["Our DFT code strained the relaxed crystal, in PBE+D3."], "values": {"bulk_modulus_in_GPa": 71, "shear_modulus_in_GPa": 26, "Young's_modulus_in_GPa": 70}, "structure": {"cell": {"a": 7.639, "b": 7.554, "c": 10.697}, "sites": [["Mg", "4a", 0, 0, 0], ["In", "4c", 0.25, 0.25, 0.25], ["In", "4e", 0, 0.25, 0.6151], ["S", "8h", 0, 0.0115, 0.2406], ["S", "8i", 0.2266, 0.25, 0.0076]], "relaxed_in": "PBE+D3", "starting_structure": "a guess, made by putting its elements into the structure of NiFe2O4 from the Materials Project"}, "notes_on_the_results": {"notes": ["Elastic constants in GPa (atoms relaxed under strains of about 1%, x along a and y in the plane of a and b): C₁₁ = 122, C₁₂ = 37.0, C₁₃ = 62.5, C₂₂ = 110, C₂₃ = 61.3, C₃₃ = 90.4, C₄₄ = 38.3, C₅₅ = 40.4, C₆₆ = 13.9.", "A polycrystal, by Hill's mean: bulk modulus 71.5 GPa, shear modulus 26.1 GPa, Young's modulus 69.8 GPa, Poisson's ratio 0.34."]}, "run_times": {"this_calculation": ["Our DFT code, PBE+D3 relaxation in a fixed cell for the elastic constants, 6 runs (14 atoms, 72 k-points): from 8 s (3 steps) to 19 s (4 steps) on 16 vCPUs (AMD EPYC), summing to 71 s.", "Our DFT code, PBE+D3 relaxation in a fixed cell for the elastic constants (14 atoms, 72 k-points, 3 steps): 11 s on 4 vCPUs (AMD EPYC).", "Together these used 20 vCPU-minutes."]}}